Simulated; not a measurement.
{"formula": "Bi12GeO20", "space_group": "I23", "property": "the elastic constants, and the bulk, shear and Young's moduli", "method": {"name": "small strains, starting from the crystal as relaxed in rev-vdW-DF2", "program": "VASP 6.6.1", "run_in": "rev-vdW-DF2", "as_run": ["VASP strained the relaxed crystal, in rev-vdW-DF2."], "in_general": "The cell is strained slightly along each independent direction, its atoms are relaxed, and the elastic constants are read from the stresses, in the ground state's own method and magnetic order. The moduli are Hill's means for a dense polycrystal at 0 K. They say how a perfect crystal gives at first, and nothing of when it yields or breaks. Our DFT code, VASP or ABINIT gives the forces and stresses, and our own scripts fit the constants to them. Outside our DFT code they also relax the atoms, and they correct VASP's stress for its cutoff."}, "notes": ["VASP strained the relaxed crystal, in rev-vdW-DF2."], "values": {"bulk_modulus_in_GPa": 59, "shear_modulus_in_GPa": 33, "Young's_modulus_in_GPa": 84}, "structure": {"cell": {"a": 10.196}, "sites": [["Bi", "24f", 0.0148, 0.176, 0.6809], ["Ge", "2a", 0, 0, 0], ["O", "8c", 0.1012, 0.1012, 0.1012], ["O", "8c", 0.3042, 0.3042, 0.3042], ["O", "24f", 0.0118, 0.3674, 0.2461]], "relaxed_in": "rev-vdW-DF2", "starting_structure": "a measured one from the Crystallography Open Database"}, "notes_on_the_results": {"notes": ["Elastic constants in GPa (atoms relaxed under strains of about 1%): C₁₁ = 122, C₁₂ = 27.6, C₄₄ = 26.1.", "A polycrystal, by Hill's mean: bulk modulus 59.1 GPa, shear modulus 33.1 GPa, Young's modulus 83.8 GPa, Poisson's ratio 0.26."]}, "run_times": {"this_calculation": ["The learned potential PET-OMat, finite-difference Hessian to precondition DFT's relaxation, 3 runs (33 atoms): 10 to 20 s each on 4 vCPUs (AMD EPYC), summing to 49 s.", "VASP, rev-vdW-DF2 relaxation in a fixed cell for the elastic constants, 3 runs (33 atoms, 32 k-points): from 6.5 min (2 steps) to 17 min (4 steps) on 32 vCPUs (AMD EPYC), summing to 41 min.", "Together these used 22 vCPU-hours."]}}